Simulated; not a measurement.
{"formula": "Cs2Pb2Cl5F", "space_group": "Amm2", "property": "refractive index and optical absorption", "method": {"name": "r²SCAN+rVV10 by independent particles, moved to HSE06's gap, without excitons, local fields, phonons or spin–orbit coupling", "program": "dft", "known_error": "In our tests on 54 crystals with direct gaps over 1.2 eV, it missed the refractive index measured below the gap by 3% on average, while Abbe numbers were about a quarter too high, and absorption near the edge was often only half the measured."}, "notes": ["If p, d or f levels of Pb form a band edge, spin–orbit coupling mixes them, which can shrink the spread between polarisations.", "The onsets share the error of HSE06's gap. In our tests on ten halides of Tl or Pb, HSE06 without spin–orbit coupling missed the measured gap by 0.3 eV on average, either way.", "In our tests on five halides of Tl or Pb, HSE06's gap with the coupling was 0.4 to 1.0 eV narrower than the measured one.", "Coordinates of k are in the reciprocal axes of the conventional cell.", "The remaining notes are on the crystal's structure and ground state.", "Without spin–orbit coupling, the gap in r²SCAN+rVV10 of a halide of Tl or Pb is typically about 10% too narrow.", "With spin–orbit coupling a gap in r²SCAN+rVV10 is usually too narrow, so it needn't be nearer the real one than the gap without."], "caution": "Some of these results are doubtful; see the notes after them.", "structure": {"cell": {"a": 5.68, "b": 10.015, "c": 11.196}, "sites": [["Cs", "2a", 0, 0, 0], ["Cs", "2a", 0, 0, 0.4422], ["Pb", "4e", 0.5, 0.2154, 0.6921], ["Cl", "2b", 0.5, 0, 0.2362], ["Cl", "4d", 0, 0.216, 0.7072], ["Cl", "4e", 0.5, 0.2024, 0.9538], ["F", "2b", 0.5, 0, 0.6076]], "relaxed_in": "r²SCAN+rVV10", "starting_structure": "a calculated one, made by putting other elements into a structure from the Materials Project or the Crystallography Open Database and relaxing it with the learned potential PET-OMat"}, "values": {"refractive_index_at_long_wavelengths": 1.9, "electronic_permittivity": 3.61, "refractive_index_at_589_nm": 1.98, "refractive_index_at_589_nm_by_polarisation": {"along a": 2.05, "along b": 1.87, "along c": 2.02}, "birefringence_at_long_wavelengths": 0.141, "birefringence_at_589_nm": 0.182, "abbe_number": 14, "onset_of_direct_absorption_at_1_per_μm_eV": 3.3, "onset_above_band_gap_eV": 0.11, "onset_of_direct_absorption_at_10_per_μm_eV": 3.7, "direct_absorption_at_589_nm_per_μm": 0, "efficiency_of_an_ideal_solar_cell_0.5_μm_thick_by_direct_absorption_percent": 2.1}, "ground_state": {"method": "r²SCAN+rVV10", "program": "dft", "energy_above_hull_meV_per_atom": 35, "magnetic_order": "none"}, "notes_on_the_results": {"notes": ["Every transition is moved up by 0.41 eV, which makes the least direct gap 3.27 eV, as in HSE06. The band gap in HSE06 is 3.20 eV, and without phonons nothing is absorbed between the two.", "The transition across r²SCAN+rVV10's least direct gap, at the zone-boundary point k = (0.5, 0, 0), is allowed: its Kane energy 2|p|²/m is 3.95 eV, as a mean over polarisations (12 along a, 0.00 along b and 0.00 along c). Another strong transition lies only 0.04 eV higher, and isn't counted.", "Some polarisation reaches 1 per μm at 3.27 eV, and at 3.48 eV all of them do, a spread of 0.21 eV. By axis, it is first reached at 3.27 eV along a, 3.35 eV along b and 3.48 eV along c.", "Up to 10 eV, the mean ε₂, smoothed by 0.1 eV, has peaks of 3.4 at 5.0 eV and 3.3 at 6.3 eV.", "Sunlight (AM1.5G) offers 1.1 mA/cm² above the band gap of 3.20 eV, of which a film 500 nm thick on a mirror, with no reflection at its front, absorbs 0.8 by direct transitions. With only the radiative loss of a perfect absorber with that gap, a film's efficiency would be 2.1%.", "Spin–orbit coupling, which is left out, narrows the least direct gap by 1.10 eV, and may move the onsets by as much. The Abbe number would be lower, with the edge so near to blue light. A solar cell's efficiency could be far from this one.", "The remaining notes are on the crystal's structure and ground state.", "The crystal's relaxation moved far from the starting structure."]}, "run_times": {"this_property": ["HSE06 single point with band energies (10 atoms, 36 k-points, bands at 5 k-points): 27 s on 16 vCPUs (Intel Xeon).", "r²SCAN+rVV10 single point with independent-particle optics (10 atoms, 54 k-points, 100 bands, k·p interpolation between the k-points): 59 s on 4 vCPUs (Intel Xeon).", "r²SCAN+rVV10 single point with independent-particle optics (10 atoms, 54 k-points, 1 k-point for the optics, 24 empty bands): 38 s on 4 vCPUs (Intel Xeon).", "Together these used 14 vCPU-minutes."]}}